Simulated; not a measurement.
{"formula": "C6H4F2", "space_group": "P2_1/c", "property": "orbital make-up of the electronic states", "method": {"name": "r²SCAN+rVV10, with Löwdin's projections of the states", "program": "our DFT code", "known_error": "In our tests on 61 crystals, our DFT code and VASP agreed within 0.05 eV on a centre and 1 point on a share nine times in ten, but another choice of orbitals often changes a share by 10 to 60% of itself, and typically moves a centre by 0.1 eV, or by 0.3 for an early metal's d and 0.7 for a metal's p."}, "notes": ["Our DFT code projects the states on free atoms' orbitals, made orthogonal by Löwdin's method, and our own script averages over energy, so counts and shares are approximate.", "A shell's centre is the mean energy of the middle 80% of its filled states, over all its element's atoms, and its marks are the means around their 10% and 90% points. Its count includes its share of the bonds, so a formally empty shell has one too.", "What a shell has below the lowest energy that is counted, as in the 2s bands of N, O and F, is left out, so its count can be short.", "Energies are from the valence-band top, and states are counted down to −12 eV. A shell may have gaps between its marks, so its centre is a mean and needn't be a level. Weight in a distant band can pull a mark far out, and the centre too.", "The shares of the highest filled and the lowest empty state are means over any states that are degenerate with them. Those within 0.3 eV can differ, since a flatter band nearby can outweigh that state.", "The rest of the states lies in shells that aren't named, such as most elements' outer s, or in no orbital, as between the atoms.", "The remaining notes are on the crystal's structure and ground state.", "In a crystal of molecules, the gap in r²SCAN+rVV10 was typically 35 to 45% narrower than by G₀W₀ in our tests."], "structure": {"cell": {"a": 5.744, "b": 6.085, "c": 6.877, "beta": 100.75}, "sites": [["C", "4e", 0.0612, 0.204, 0.0896], ["C", "4e", 0.1659, 0.66, 0.5108], ["C", "4e", 0.2314, 0.0398, 0.1005], ["H", "4e", 0.1043, 0.1367, 0.6569], ["H", "4e", 0.4104, 0.0654, 0.1799], ["F", "4e", 0.3314, 0.6792, 0.0245]], "relaxed_in": "r²SCAN+rVV10", "starting_structure": "a measured one from the Crystallography Open Database"}, "values": {"filled_shells": {"C 2p": {"electrons_per_atom": 2.7, "centre_eV": -4.76, "lower_mark_eV": -9.5, "upper_mark_eV": -0.7}, "H 1s": {"electrons_per_atom": 0.7, "centre_eV": -5.82, "lower_mark_eV": -9.8, "upper_mark_eV": -3.0}, "F 2p": {"electrons_per_atom": 5.3, "centre_eV": -5.66, "lower_mark_eV": -8.8, "upper_mark_eV": -3.0}}, "shares_within_0.3_eV_of_the_valence_band_top_percent": {"C 2p": 83, "F 2p": 16, "the rest": 1}, "shares_within_0.3_eV_of_the_conduction_band_bottom_percent": {"C 2p": 93, "F 2p": 1, "the rest": 6}, "shares_of_the_highest_filled_state_percent": {"C 2p": 86, "F 2p": 13, "the rest": 1}, "shares_of_the_lowest_empty_state_percent": {"C 2p": 93, "F 2p": 1, "the rest": 6}}, "ground_state": {"method": "r²SCAN+rVV10", "program": "our DFT code", "energy_above_hull_meV_per_atom": 253, "magnetic_order": "none"}, "notes_on_the_results": {"notes": ["The remaining notes are on the crystal's structure and ground state.", "Its volume ends 12% smaller and its cell's b ends 7% shorter than in the measured structure from which it began. The calculation leaves out thermal and zero-point expansion."]}, "run_times": {"this_property": ["Our DFT code, r²SCAN+rVV10 single point with density of states (24 atoms, 80 k-points, 720-point k-mesh for the density of states): 23 s on 16 vCPUs (AMD EPYC)."]}}